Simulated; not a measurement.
{"formula": "Li2AcPuO6", "space_group": "R-3", "property": "relaxed structure and formation energy", "method": {"name": "r²SCAN", "program": "dft", "known_error": "On compounds of Pa to Cm in our tests, with or without rVV10, it missed over 50 measured formation enthalpies by 0.07 to 0.08 eV per atom and 147 volumes by 2.2% on average."}, "notes": ["A learned potential took the relaxation's first steps, and DFT finished it. No distortion of lower symmetry was looked for, except any that an order of spins or orbitals brings, so the crystal may be unstable against one.", "The values with spin–orbit coupling rest on a further run, with no atom moved and the spins started along c. All the others leave it out. With Pa to Cm we haven't tested the coupling's effect on the formation energy against measurement, and it can differ much between functionals and between programs.", "The hull is built from a list of measured and predicted phases of these elements, in the same method. Most of those were relaxed by a learned potential and then loosely by DFT, which in a few left the potential's cell as it was.", "In our tests the cohesive energies of Th to Cm missed by up to 1 eV per atom.", "The density takes Pu's mass number as 244.", "The formation energy is relative to bcc Li, fcc Ac, distorted δ-Pu (not its usual form, antiferromagnetic in r²SCAN, unlike the real metal) and O₂ molecules.", "Our list of phases has no other structure of this formula, so none was compared.", "A partly filled 5f shell has several states in r²SCAN, and a calculation can end in one that is up to 0.1 eV per atom above the lowest, with another gap and another ranking of the magnetic orders.", "The moments on plutonium are the spins alone, without the orbital moment, which opposes the spin and is usually as large or larger. The real moments on plutonium, and their order, may be quite different, or they may vanish.", "Actinium and plutonium have no stable isotopes, so this crystal is radioactive.", "Its gap is called direct or indirect in the zone of the magnetic cell, which is twice as large as the crystal's primitive cell and folds its bands. r²SCAN puts the filled 5f levels of plutonium too high and the empty ones too low, so the real gap may be much wider than r²SCAN's, as it was by 1.5 to 2 eV in our tests of three dioxides.", "With spin–orbit coupling a gap in r²SCAN is usually too narrow, so it needn't be nearer the real one than the gap without.", "r²SCAN can choose the wrong magnetic order, or give one to a crystal that really has none."], "structure": {"cell": {"a": 5.327, "c": 17.023}, "sites": [["Li", "6c", 0, 0, 0.1944], ["Ac", "3a", 0, 0, 0], ["Pu", "3b", 0, 0, 0.5], ["O", "18f", 0.0011, 0.3104, 0.5662]], "relaxed_in": "r²SCAN", "before_relaxation": {"source": "a calculated one from the Alexandria database", "space_group": "R-3", "cell": {"a": 5.39, "c": 17.09}, "sites": [["Li", "6c", 0, 0, 0.1937], ["Ac", "3a", 0, 0, 0], ["Pu", "3b", 0, 0, 0.5], ["O", "18f", 0.0068, 0.3126, 0.5665]]}}, "values": {"formation_energy_eV_per_atom": -2.727, "energy_above_hull_meV_per_atom": 11, "cohesive_energy_eV_per_atom": 5.42, "band_gap_eV": 2.18, "gap_is_direct": false, "least_direct_gap_eV": 2.25, "density_g_per_cm3": 6.92, "volume_Å3_per_atom": 13.95, "magnetic_order": "antiferromagnetic", "kind_of_order_is_decided_in_this_method": true, "net_moment_μB_per_formula_unit": 0.0, "formation_energy_with_spin_orbit_eV_per_atom": -2.793, "band_gap_with_spin_orbit_eV": 1.67, "dimensions_of_bonding": 3, "is_polar": false, "nearest_neighbours_Å": {"Li–O": 1.96, "Pu–O": 2.0, "Ac–O": 2.51}, "neighbours": {"Li": "6 O (3 at 1.96 and 3 at 2.43 Å) [LiO₆ octahedron, uneven bonds, angles 78 to 109°]", "Ac": "6 O at 2.51 Å [AcO₆ octahedron, angles 79 to 101°]", "Pu": "6 O at 2.00 Å [PuO₆ octahedron]", "O": "2 Li at 1.96 and 2.43 Å, 1 Pu at 2.00 Å and 1 Ac at 2.51 Å"}, "shortest_distances_of_other_pairs_Å": {"Li–Pu": 3.11, "Li–Li": 3.22, "Li–Ac": 3.31}, "lowest_mixture_of_other_formulas": [{"formula": "Li5PuO6", "space_group": "C2/m", "share_of_atoms": 0.48, "formation_energy_eV_per_atom": -2.358, "structure_is_from": "Alexandria"}, {"formula": "AcPuO4", "space_group": "C2/c", "share_of_atoms": 0.24, "formation_energy_eV_per_atom": -3.421, "structure_is_from": "our own calculations"}, {"formula": "Ac3PuO7", "space_group": "Cmcm", "share_of_atoms": 0.22, "formation_energy_eV_per_atom": -3.562, "structure_is_from": "Alexandria"}, {"formula": "O2", "space_group": "C2/m", "share_of_atoms": 0.06, "formation_energy_eV_per_atom": -0.028, "structure_is_from": "the Materials Project"}], "energy_above_that_mixture_meV_per_atom": 11}, "notes_on_the_results": {"notes": ["Through its 6 O, Li shares a face with 1 Ac, edges with 3 Li and 3 Pu, and corners with 3 Ac. Through its 6 O, Ac shares faces with 2 Li, and corners with 6 Li and 6 Pu. Through its 6 O, Pu shares edges with 6 Li, and corners with 6 Ac.", "The relaxed crystal is itself among the listed phases, one from Alexandria."]}, "run_times": {"relaxation_and_ground_state": ["The learned potential PET-OMat, first guess at the structure, which DFT may not use (10 atoms): 16 s on 4 vCPUs (AMD EPYC).", "r²SCAN single point, 7 runs: from 9 s (10 atoms, 81 k-points, light settings) to 33 s (10 atoms, 81 k-points, spin-polarised) on 4 vCPUs (Intel Xeon), summing to 2.6 min.", "r²SCAN single point, 9 runs (spin-polarised): from 15 s (10 atoms, 81 k-points) to 56 s (20 atoms, 64 k-points, light settings) on 16 vCPUs (Intel Xeon), summing to 4.1 min.", "r²SCAN relaxation (10 atoms, 81 k-points, spin-polarised, 7 steps): 42 s on 16 vCPUs (Intel Xeon).", "r²SCAN single point with band energies, 3 runs (20 atoms, 196 k-points, spin-polarised): from 51 s (bands at 19 k-points) to 61 s (bands at 63 k-points) on 16 vCPUs (Intel Xeon), summing to 2.9 min.", "r²SCAN single point with band energies (20 atoms, 25 k-points, bands at 11 k-points, spin-polarised): 59 s on 4 vCPUs (Intel Xeon).", "r²SCAN+SOC single point with band energies, 2 runs (20 atoms, 25 k-points): 58 s (bands at 11 k-points) and 8.1 min (with a search for the band edges over many further k-points) on 16 vCPUs (Intel Xeon).", "Together these used 4.7 vCPU-hours."]}}